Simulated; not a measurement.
{"formula": "Li4Co3Fe(PO4)4", "space_group": "Pm", "property": "Bader charges", "method": {"name": "r²SCAN+U (U = 2.3 eV on Co and 2.5 eV on Fe), with Bader's analysis of the density", "program": "our DFT code", "known_error": "In our tests on over 100 crystals, our DFT code's and VASP's mean charges of an element differed by 0.01 e in the median, and by about 0.3 e at most, in perchlorates, where our DFT code's match a calculation with all the electrons."}, "notes": ["A Bader charge is not an oxidation state: in a salt it's usually smaller, and in an alloy it also counts how the atoms share the space.", "Our own script averages the atoms' charges, and gives any maximum of the density on a bond between two like atoms of a non-metal or metalloid to those atoms.", "The remaining notes are on the crystal's structure and ground state.", "In our tests on oxides, the gap in r²SCAN with a U missed measured ones by 0.5 eV on average, and was about as often too wide as too narrow.", "r²SCAN+U can choose the wrong magnetic order, or give one to a crystal that really has none."], "structure": {"cell": {"a": 4.7, "b": 5.948, "c": 10.211, "beta": 90.08}, "sites": [["Li", "2c", 0, 0.2509, 0], ["Li", "2c", 0.5008, 0.2506, 0.4963], ["Co", "1a", 0.0202, 0, 0.7163], ["Co", "1a", 0.4794, 0, 0.2179], ["Co", "1b", 0.9798, 0.5, 0.2803], ["Fe", "1b", 0.5289, 0.5, 0.7786], ["P", "1a", 0.5825, 0, 0.9045], ["P", "1a", 0.9169, 0, 0.4033], ["P", "1b", 0.0859, 0.5, 0.5917], ["P", "1b", 0.4162, 0.5, 0.0949], ["O", "1a", 0.2404, 0, 0.4004], ["O", "1a", 0.2591, 0, 0.9005], ["O", "1a", 0.706, 0, 0.0444], ["O", "1a", 0.793, 0, 0.5432], ["O", "1b", 0.2118, 0.5, 0.4521], ["O", "1b", 0.2921, 0.5, 0.9551], ["O", "1b", 0.74, 0.5, 0.0978], ["O", "1b", 0.7619, 0.5, 0.592], ["O", "2c", 0.2199, 0.2938, 0.663], ["O", "2c", 0.2792, 0.2945, 0.166], ["O", "2c", 0.7202, 0.2043, 0.8331], ["O", "2c", 0.7793, 0.2052, 0.3322]], "relaxed_in": "r²SCAN+U (U = 2.3 eV on Co and 2.5 eV on Fe)", "starting_structure": "a calculated one from the Materials Project"}, "values": {"mean_charges_e": {"Li": 0.91, "Co": 1.48, "Fe": 1.53, "P": 3.86, "O": -1.56}, "mean_basin_volumes_Å3": {"Li": 3.1, "Co": 9.7, "Fe": 9.9, "P": 2.8, "O": 13.9}}, "ground_state": {"method": "r²SCAN+U", "program": "our DFT code", "energy_above_hull_meV_per_atom": 1, "magnetic_order": "ferrimagnetic"}, "run_times": {"this_property": ["Our DFT code, r²SCAN+U single point with Bader charges (28 atoms, 140 k-points, spin-polarised): 45 s on 16 vCPUs (AMD EPYC)."]}}